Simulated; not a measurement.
{"formula": "SrPd4In2Ga", "space_group": "R-3m", "property": "optical response and colour of a metal", "method": {"name": "r²SCAN", "program": "dft", "known_error": "In our tests on 21 metals, its reflectance near 633 nm missed the measured one by 4 percentage points in the median, but by 19 to 28 in copper, TiN and AuAl₂, and in an earlier test by 38 in VN."}, "notes": ["The spectrum is that of independent particles, without local fields or spin–orbit coupling. The free electrons' damping isn't calculated, but taken as 0.1 eV. The transitions between bands are smeared by 0.1 eV, and their lifetimes, which would smooth peaks and dips, are left out.", "A reflectance is a flat surface's at normal incidence, and the colour is that of its mirror reflection in daylight. They and ε are means over polarisations. The film is free-standing and has that mean ε, and the sunlight is AM1.5G. The sphere is far smaller than the wavelength, and a value for a range is a mean over photon energy. The dip is the lowest clear local minimum from 390 to 750 nm, and its place is only rough.", "The lowest plasmon is taken as the first energy at which ε₁ rises through zero with an ε₂ under 2, or under 5 if that zero is sharp. The strongest peak of energy loss can lie far higher. Over 8 eV ε₁ often grazes zero, so the plasmon can be many eV wide, and another zero could have counted. Its energy hasn't been tested against measurement."], "structure": {"cell": {"a": 4.513, "c": 27.192}, "sites": [["Sr", "3a", 0, 0, 0], ["Pd", "6c", 0, 0, 0.1372], ["Pd", "6c", 0, 0, 0.4095], ["In", "6c", 0, 0, 0.241], ["Ga", "3b", 0, 0, 0.5]], "relaxed_in": "r²SCAN", "starting_structure": "a calculated one from the Alexandria database"}, "values": {"unscreened_plasma_energy_of_free_electrons_eV": 5.8, "least_unscreened_plasma_energy_over_polarisations_eV": 4.17, "polarisation_of_plasmon_and_onset": "across c", "lowest_plasmon_eV": 10.84, "interband_onset_eV": null, "reflectance_percent": {"450 nm": 39, "550 nm": 57, "633 nm": 69, "650 nm": 70}, "permittivity_at_633_nm": {"ε1": -7.0, "ε2": 9.8}, "dip_in_reflectance": {"wavelength_nm": 450, "reflectance_percent": 39}, "interband_ε2": {"0.5 eV": 59, "0.75 eV": 22, "1 eV": 20, "1.25 eV": 15, "1.5 eV": 11, "2 eV": 9.2, "3 eV": 7.7, "5 eV": 4.6}, "plasmonic_quality_−ε1/ε2_at_633_nm": 0.71, "colour_CIELAB": {"L*": 80, "a*": 4, "b*": 18, "C*": 18}, "sunlight_absorbed_by_an_opaque_piece_percent": 32, "daylight_through_a_10_nm_film_percent": 44, "width_of_hyperbolic_range_eV": 0.0, "absorption_of_a_small_sphere_in_water_um2_per_um3": {"400 to 700 nm": 32, "700 to 1350 nm": 3.8}, "mean_interband_ε2_from_800_to_2500_nm": 21}, "ground_state": {"method": "r²SCAN", "program": "dft", "energy_above_hull_meV_per_atom": 93, "magnetic_order": "none"}, "notes_on_the_results": {"notes": ["The free electrons' plasma energy is 5.80 eV (6.5 across c and 4.2 along c). The plasmon is given for light polarised across c, where the crystal conducts best. That polarisation's ε₁ first rises through zero at 2.66 eV, but with an ε₂ of 5.3 that is too damped to count as a plasmon. The lowest zero that is sharp, or has little loss, is the plasmon at 10.84 eV.", "Up to 8 eV, the mean ε₂ of the transitions between bands has a local peak of 4.8 at 6.9 eV. For light polarised across c, the ε₂ of the transitions between bands is already over 1 at 0.3 eV, the lowest energy that is looked at, so no onset is given. A clear window, in which it stays under 1 just above the plasmon, is looked for only where the plasmon lies under 5 eV.", "At 633 nm, by axis, ε is −8.0 + 4.6i across c and −4.9 + 20i along c. Depending on the polarisation, it reflects 73% across c and 59% along c, a contrast of 15 points by the unrounded values.", "Between 0.5 and 5 eV, a small sphere of it in water absorbs with its most prominent peak at 2.43 eV, where its cross-section for each volume is 41 μm² per μm³ and ε is −2.4 + 4.9i for the polarisation that absorbs most. By 5 eV that cross-section has risen further, to 76. The sphere's plasmon needs ε₁ near −3.5 and a small ε₂.", "From 4.02 eV to 5.66 eV, ε₁ is negative for one polarisation and positive for another, and that is the widest of several such stretches. But to count as hyperbolic it has to be larger in size than ε₂ in both, and no such range is 0.05 eV wide. Within that stretch it comes nearest at 4.36 eV, where ε is −0.97 + 4.9i across c and 0.86 + 4.7i along c."]}, "run_times": {"this_property": ["r²SCAN single point with independent-particle optics (8 atoms, 400 k-points, 135 bands, k·p interpolation between the k-points): 1.7 min on 4 vCPUs (AMD EPYC)."]}}